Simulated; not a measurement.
{"formula": "Ba4Bi2O", "space_group": "I4mm", "property": "dielectric response", "method": {"name": "r²SCAN perturbation theory for the field, and r²SCAN+rVV10 finite displacements for the vibrations, at 0 K", "program": "dft", "known_error": "In our tests against measurements, in r²SCAN, electronic permittivities of main-group and closed-shell compounds were typically 4% too high (65 crystals), and static ones from 20 to 40 were 16% off (20, mostly measured at room temperature)."}, "notes": ["In our tests on crystals that have gaps under 1.5 eV and no Pb or Bi, the electronic permittivity was up to 40% off.", "The indices and the reflectance, at normal incidence, hold well below the gap and above the vibrations, and the polarisability is by Clausius and Mossotti's relation. A single permittivity is a mean over directions, and the single index and the reflectance follow from the mean electronic permittivity. The principal indices are listed lowest first, and the birefringence is their spread.", "Tensors have x along a and y in the plane of a and b, and a Born tensor is that of the atom at its site's listed position, with a row for each direction of the field. An element's sites are numbered in the structure's order.", "The listed frequencies are harmonic, at Γ and transverse, with each degenerate set given once. Stability away from Γ wasn't calculated.", "The static permittivity is for a cell that keeps its shape, so it leaves out any part from a piezoelectric strain.", "The remaining notes are on the crystal's structure and ground state.", "The ground state's two gaps alone don't show whether spin–orbit coupling has inverted the bands.", "Without spin–orbit coupling, the gap in r²SCAN+rVV10 of a compound of Pb, Bi or Po can be far wider than the real one, as it is in PbTe and Bi₂Te₃.", "With spin–orbit coupling a gap in r²SCAN+rVV10 is usually too narrow, unless the bands are inverted, so it needn't be nearer the real one than the gap without."], "caution": "Some of these results are doubtful; see the notes after them.", "structure": {"cell": {"a": 5.26, "c": 18.766}, "sites": [["Ba", "2a", 0, 0, 0], ["Ba", "2a", 0, 0, 0.3436], ["Ba", "4b", 0, 0.5, 0.1632], ["Bi", "2a", 0, 0, 0.5276], ["Bi", "2a", 0, 0, 0.8024], ["O", "2a", 0, 0, 0.144]], "relaxed_in": "r²SCAN+rVV10", "starting_structure": "a calculated one from the Materials Project"}, "values": {"static_permittivity": 22.3, "electronic_permittivity": 8.85, "ionic_permittivity": 13.5, "refractive_index": 2.97, "principal_refractive_indices": [2.902, 3.01, 3.01], "birefringence": 0.108, "reflectance_below_the_gap": 0.247, "electronic_polarisability_Å3_per_formula_unit": 44.8, "static_permittivity_tensor": [[24.2, 0, 0], [0, 24.2, 0], [0, 0, 18.5]], "electronic_permittivity_tensor": [[9.06, 0, 0], [0, 9.06, 0], [0, 0, 8.42]], "born_charges_e": [{"site": "Ba1", "mean": 2.61, "tensor": [[2.61, 0, 0], [0, 2.61, 0], [0, 0, 2.62]]}, {"site": "Ba2", "mean": 2.44, "tensor": [[2.51, 0, 0], [0, 2.51, 0], [0, 0, 2.31]]}, {"site": "Ba3", "mean": 2.57, "tensor": [[2.77, 0, 0], [0, 2.56, 0], [0, 0, 2.37]]}, {"site": "Bi1", "mean": -3.46, "tensor": [[-3.4, 0, 0], [0, -3.4, 0], [0, 0, -3.58]]}, {"site": "Bi2", "mean": -3.48, "tensor": [[-3.57, 0, 0], [0, -3.57, 0], [0, 0, -3.29]]}, {"site": "O", "mean": -3.25, "tensor": [[-3.48, 0, 0], [0, -3.48, 0], [0, 0, -2.79]]}], "infrared_active_frequencies_cm-1": [45, 56, 66, 69, 74, 79, 92, 106, 108, 201, 217], "permittivity_that_each_adds": [0.0, 1.02, 5.94, 0.58, 0.13, 0.91, 1.22, 0.02, 0.59, 2.44, 0.63], "other_optical_frequencies_cm-1": [61], "highest_polar_longitudinal_frequency_cm-1": 244}, "ground_state": {"method": "r²SCAN+rVV10", "program": "dft", "energy_above_hull_meV_per_atom": 0, "magnetic_order": "none"}, "notes_on_the_results": {"notes": ["The least direct gap is only 0.86 eV in r²SCAN, whose gaps are usually too narrow, and spin–orbit coupling is left out, so the electronic permittivity and the figures that follow from it may be far off.", "Of the 13.5 that the ions add to the mean permittivity, 5.94 comes from the vibration at 66 cm⁻¹ (kinetic energy 51% Ba and 48% Bi), 2.44 from that at 201 cm⁻¹ (95% O) and 1.22 from that at 92 cm⁻¹ (61% Bi and 38% Ba). The lowest vibration that adds 0.1 or more is at 56 cm⁻¹ (87% Ba and 13% Bi), and adds 1.02. The polar vibrations' mean frequency, weighted by what each adds and taken over inverse squares, is 77 cm⁻¹.", "The lowest optical vibration's kinetic energy is 63% Bi and 37% Ba, and the highest one's 88% O and 12% Ba.", "Spin–orbit coupling more than halves the gap in r²SCAN+rVV10, so these values, which leave it out, may be far off."]}, "run_times": {"this_property": ["r²SCAN+rVV10 finite-difference Γ-point phonons with their ground state (7 atoms, 100 k-points): 3.9 min on 16 vCPUs (AMD EPYC).", "r²SCAN DFPT permittivity and Born charges with their ground state (7 atoms, 100 k-points, 1,008-point k-mesh for the field's response in a reduced basis): 9.9 min on 16 vCPUs (Intel Xeon).", "Together these used 3.7 vCPU-hours."]}}